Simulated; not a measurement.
{"formula": "Rb3Mn2Br7", "space_group": "I4/mmm", "property": "band gap and magnetic moments under pressure", "method": {"name": "r²SCAN+U+rVV10 (U = 1.7 eV on Mn), from cells of slightly less and more volume with the shape and atoms relaxed, at 0 K", "program": "dft", "known_error": "In our tests of r²SCAN on nine mostly stiff crystals without moments, the gap's dE/d ln V was on average 1.0 eV from the measured one and its dE/dP 7 meV per GPa, though a soft crystal's error per GPa can be many times that, and those tests say nothing of a magnet's slopes."}, "notes": ["The remaining notes are on the crystal's structure and ground state.", "In our tests on five chlorides and bromides, the gap in r²SCAN with a U was up to 1.5 eV too narrow.", "r²SCAN+U+rVV10 can choose the wrong magnetic order, or give one to a crystal that really has none."], "structure": {"cell": {"a": 5.323, "c": 27.362}, "sites": [["Rb", "2a", 0, 0, 0], ["Rb", "4e", 0, 0, 0.1803], ["Mn", "4e", 0, 0, 0.4001], ["Br", "2b", 0, 0, 0.5], ["Br", "4e", 0, 0, 0.3039], ["Br", "8g", 0, 0.5, 0.0949]], "relaxed_in": "r²SCAN+U+rVV10 (U = 1.7 eV on Mn)", "starting_structure": "a calculated one from the Materials Project"}, "values": {"gap_slope_with_pressure_meV_per_GPa": 93.9, "gap_slope_with_log_volume_eV": -2.25, "least_direct_gap_slope_with_log_volume_eV": -3.45, "log_moment_slope_with_log_volume": 0.09, "hydrostatic_bulk_modulus_GPa": 24.0}, "ground_state": {"method": "r²SCAN+U+rVV10", "program": "dft", "energy_above_hull_meV_per_atom": 11, "band_gap_eV": 3.86, "magnetic_order": "antiferromagnetic"}, "notes_on_the_results": {"notes": ["With 2% less and more volume (steps of 0.02 in ln V), and the shape and atoms relaxed, in the same magnetic order, the pressure changes by +0.51 and −0.45 GPa, which is a bulk modulus of 24.0 GPa. Each 1% of volume changes a by 0.33% and c by 0.33%.", "The r²SCAN+U+rVV10 gap changes by +45 meV when squeezed and by −45 meV when stretched, so dE/d ln V is −2.25 eV and dE/dP is 93.9 meV per GPa.", "The least direct gap changes by +66 meV when squeezed and by −72 meV when stretched, so its dE/d ln V is −3.45 eV and its dE/dP is 143.7 meV per GPa.", "The integral of the spin density's size, which is 0.81 μB per atom, changes by −0.18% when squeezed and by +0.18% when stretched, so d ln m/d ln V is 0.09."]}, "run_times": {"this_property": ["r²SCAN+U+rVV10 relaxation in a fixed cell, 6 runs (24 atoms, 75 k-points, spin-polarised): from 30 s (2 steps) to 52 s (4 steps) on 16 vCPUs (AMD EPYC), summing to 4.3 min.", "r²SCAN+U+rVV10 single point with band energies, 3 runs (24 atoms, 75 k-points, bands at 20 k-points, spin-polarised): 27 to 36 s each on 16 vCPUs (AMD EPYC), summing to 98 s.", "Together these used 95 vCPU-minutes."]}}